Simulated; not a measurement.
{"fragment": "O3", "formula": "O3", "covered_by": "(MeCp)*, 2 in the cell, or 1.2 a nm²", "abbreviations": {"MeCp": "methylcyclopentadienyl, C6H7"}, "face": "Ir(111)", "about": "Part of a network of reactions for the thermal atomic layer deposition of Ir on itself. The slab was cut from the crystal at rev-vdW-DF2's lattice (a = 3.859 Å), and is 11.1 Å thick, with its lowest 67% of atoms held. In rev-vdW-DF2's tests of this slab with Cl, CO and an adatom, a finer k-mesh than the energies' moved an energy of adsorption by up to 0.02 eV (1.0%), a wider cell (where the site was the same) by 0.05 eV (2.3%), and more held layers by 0.06 eV (2.9%), where the percentages are of those energies' mean size.", "method": "Plane-wave PAW DFT in our DFT code. rev-vdW-DF2 made the structures and vibrations, from starts that learned potentials proposed, and r²SCAN+rVV10, optB88-vdW and RPBE are single points on those structures. optB88-vdW is close kin to rev-vdW-DF2, so their agreement shows little. RPBE has no dispersion, so it binds large fragments too weakly, to the slab and to each other. A star marks what is adsorbed. Energies are electronic, with no zero-point energy unless they say so. PET-MAD ran with D3 dispersion. The slab is Ir150, with its lowest 100 atoms held, in a cell of 1.61 nm² by 27.5 Å, with a dipole correction. Its k-mesh is 2×2 shifted for structures and 3×3 shifted for energies, which are extrapolated from a Gaussian smearing of 0.2 eV. Each energy had a search for lower electronic states. rev-vdW-DF2's also tested for a magnet, and the other methods have spin only where it found one. In a bond or a structure the slab's atoms are marked (s) and the layer's (l), and z is from the slab's highest atom under the layer alone. Atoms count as bonded within 1.22 times the sum of their covalent radii plus 0.1 Å, and hollows of different stacking aren't told apart. Wavenumbers are with the slab held still, so by the reduced mass the stretch of a bond to one of its atoms is too low, by up to about half where that atom is much the lighter. The layer is held still too, so the stretch of a heavy atom's bond to one of its light atoms can be several times too low. The layer's copies are spectators, and whatever the equation names is added to them. Every structure has that same count, which stay whole on the slab but are arranged anew, and its energy is taken against the layer alone, as its own search arranged it, which needn't be the lowest way. What is added can squeeze the spectators into the rest of a small cell, which can cost more than on a wide face at this coverage. Only a metal atom that is added, bare or in a complex, may bond to spectators, and not if one of its ligands is their like. Any other bond to one counts as another species, and so as another step. Whether such a layer would form, or last at a process's temperature, isn't tested here.", "the_layer_alone_in_rev-vdW-DF2": {"copies_by_their_bonds": {"C to 1 Ir (×5)": 2}}, "known_errors": ["Against 9 binding energies of H, O and small molecules on Ru, Rh and Ir, derived from measurements, the mean absolute error was 0.33 eV (29% of the mean size) in rev-vdW-DF2, 0.49 (43%) in r²SCAN+rVV10, 0.33 (29%) in optB88-vdW and 0.29 (25%) in RPBE. In rev-vdW-DF2, all of them were too strong. RPBE's error is mostly that of NH₃ and two alkanes, which it binds too weakly or not at all. In rev-vdW-DF2, 7 differences between them of over 0.2 eV (0.61 on average) were 25% off, and 100% had the right sign. So rev-vdW-DF2 missed our pass mark (0.2 eV and 25%, with differences under 50% off and 85% right in sign). Trends between faces are barely tested. No measured case had a halogen, a precursor or a large ligand, or was on Mo or a compound.", "That check is of clean faces. Among spectators only two values were checked, water's binding among O on Ru and CO's barrier to burning among O on Rh (with 0.44 of a layer, against the measured 0.5), and the mean absolute error was 0.18 eV (20% of the mean size) in rev-vdW-DF2, 0.33 (37%) in r²SCAN+rVV10, 0.18 (21%) in optB88-vdW and 0.27 (30%) in RPBE. These are too few for a pass.", "A lower arrangement may exist. A fragment that is no step's reactant has seldom had such a start.", "Of 161 random states and tops on covered faces, a search twice as long from another seed found one lower by over 0.1 eV for 29 (18%), by 1.12 eV at most, and only a higher one for 25. It found one for 1 of the 2 that had none.", "In 14 random cases with no spin in the narrower cells, VASP's r²SCAN+rVV10 gave the saddles' heights over their two ends within 0.008 eV of this program's on average (1.0% of their mean size), and 0.04 eV at worst."], "search": "The learned potential PET-MAD relaxed 56 starts, and then 32 changes to the lowest. The starts brought the free molecule down onto the layer or into a hole in it, or took its poses from the clean face, so a lower form may lie behind a barrier. Some were set aside, as it broke up (24 starts). Another learned potential relaxed the lowest again. DFT relaxed 4 of the proposed structures.", "reaction": "O3(g) → O3*", "its_energy_eV": {"covered": {"rev-vdW-DF2": -2.88, "r²SCAN+rVV10": -3.3, "optB88-vdW": -3.0, "RPBE": -1.91, "range": "1.39 eV, 50% of their mean size (0.42 eV without RPBE)", "signs": "agree"}}, "entrance": "PET-MAD pressed the molecule through the layer onto the slab and lifted it off in several ways, and DFT relaxed only the highest point of the lowest one or two, with the height of its centre held and springs that keep its bonds from stretching far, which can raise it. A point whose layer then moved by over 0.8 Å is passed over, so the easiest way in may be lower. It lay 5.1 Å from the slab, and at -0.47 eV against the free molecule in rev-vdW-DF2. So no clear barrier over the gas was seen, but the potential may hide one further in.", "in_rev-vdW-DF2": {"bonded": "O to 1 Ir (×2)", "bonds_to_the_slab_Å": {"O1–Ir(s)": [1.99], "O3–Ir(s)": [2.01]}, "own_bonds_Å": {"O1–O2": 1.48, "O2–O3": 1.43}, "bader_charge_e": -0.92, "bader_charges_e": {"O1": -0.44, "O2": -0.07, "O3": -0.41}, "work_function_eV": {"the_layer_alone": 4.43, "with_it": 4.57}, "wavenumbers_cm-1": "67i 81 158 211 315 430 503 552 730", "to_the_nearest_spectators_Å": ["O1–H(l) 2.17", "O3–H(l) 2.65"], "structure_Å": "O1 0.00 0.00 1.85; O2 -0.07 -1.45 2.13; O3 1.21 -2.02 1.86; Ir(s) 0.09 0.31 -0.12; Ir(s) 1.51 -2.09 -0.13; H(l) 1.53 1.41 2.46; H(l) 2.84 -4.00 2.50"}, "notes": ["So that value says nothing of the layer's effect, and isn't given."], "doubts": ["Some of these results are doubtful; see the notes after them."], "notes_on_the_results": {"doubts": ["In rev-vdW-DF2 3 of 4 starts of O3* didn't stay as they were. The lowest of those became O2* + O*, 1.93 eV below the given state, which may be short-lived.", "On PET-MAD 24 of 56 starts of O3* broke up, so it may split where it reaches the slab, as most of those starts put it in a ready hole in the layer. Its state is only the lowest that stayed whole."]}, "run_times": ["a search for a fragment's layers with the learned potential PET-MAD (241 atoms): 2,875 s on 16 vCPUs (AMD EPYC).", "anneals by molecular dynamics, and relaxations with a learned potential, and not DFT (176 atoms): 143 s on one shared H100.", "relaxations with a learned potential, and not DFT, 2 runs (176 to 179 atoms): 1 s each on one shared H100.", "rev-vdW-DF2 relaxation of a slab in our DFT code, 9 runs (176 to 179 atoms): 231 to 2,127 s each on 16 vCPUs (AMD EPYC, Intel Xeon).", "a run of our DFT code that needed more memory, 5 runs (176 to 179 atoms): 234 to 367 s each on 16 vCPUs (AMD EPYC, Intel Xeon).", "rev-vdW-DF2 single point on a slab in our DFT code, with a search for lower electronic states, 5 runs (176 to 179 atoms): 646 to 2,517 s each on 32 vCPUs (AMD EPYC, Intel Xeon).", "a search for a fragment's poses with the learned potential PET-MAD (153 atoms): 1,527 s on 16 vCPUs (Intel Xeon).", "a search for a fragment's poses among spectators with the learned potential PET-MAD (179 atoms): 1,136 s on 16 vCPUs (Intel Xeon).", "r²SCAN+rVV10 single point on a slab in our DFT code, with a search for lower electronic states, 3 runs (176 to 179 atoms): 630 to 937 s each on 16 vCPUs (AMD EPYC, Intel Xeon).", "optB88-vdW single point on a slab in our DFT code, with a search for lower electronic states, 3 runs (176 to 179 atoms): 208 to 456 s each on 16 vCPUs (AMD EPYC, Intel Xeon).", "RPBE single point on a slab in our DFT code, with a search for lower electronic states, 3 runs (176 to 179 atoms): 196 to 268 s each on 16 vCPUs (AMD EPYC).", "rev-vdW-DF2 single point on a slab in our DFT code, with a search for lower electronic states, 2 runs (176 atoms): 246 to 311 s each on 16 vCPUs (AMD EPYC, Intel Xeon).", "rev-vdW-DF2 force constants of an adsorbate by finite differences in our DFT code (179 atoms): 1,157 s on 16 vCPUs (AMD EPYC).", "rev-vdW-DF2 relaxation with a molecule's height held in our DFT code, with the learned potential PET-MAD choosing the steps, 2 runs (179 atoms): 860 to 1,009 s each on 16 vCPUs (Intel Xeon).", "r²SCAN+rVV10 single point on a slab in our DFT code, with a search for lower electronic states (179 atoms): 2,138 s on 32 vCPUs (Intel Xeon).", "optB88-vdW single point on a slab in our DFT code, with a search for lower electronic states (179 atoms): 1,122 s on 32 vCPUs (AMD EPYC).", "RPBE single point on a slab in our DFT code, with a search for lower electronic states (179 atoms): 1,718 s on 32 vCPUs (Intel Xeon)."]}